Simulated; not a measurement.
{"formula": "Ru2O5", "space_group": "C2/m", "property": "electronic permittivity and Born charges", "method": {"name": "HSE06 perturbation theory, with the ions held, on the structure from r²SCAN, in its magnetic order", "program": "dft", "known_error": "In our tests of HSE06 on 15 magnetic insulators, beside four in which it gave no value or didn't finish, the electronic permittivity was typically 6% from the measured one, and no crystal's mean error was much over 10%, except in two compounds of Eu, whose values were 20 and 51% too high, but no tested crystal had a moment on a 4d or 5d metal."}, "notes": ["The indices and the reflectance, at normal incidence, hold well below the gap and above the vibrations, and the polarisability is by Clausius and Mossotti's relation. A single permittivity is a mean over directions, and the single index and the reflectance follow from the mean electronic permittivity. The principal indices are listed lowest first, and the birefringence is their spread.", "Tensors have x along a and y in the plane of a and b, and a Born tensor is that of the atom at its site's listed position, with a row for each direction of the field. An element's sites are numbered in the structure's order.", "The structure's stability wasn't tested in HSE06.", "The remaining notes are on the crystal's structure and ground state.", "r²SCAN can choose the wrong magnetic order, or give one to a crystal that really has none."], "caution": "Some of these results are doubtful; see the notes after them.", "values": {"electronic_permittivity": 12.1, "refractive_index": 3.48, "principal_refractive_indices": [2.632, 2.958, 4.552], "birefringence": 1.92, "reflectance_below_the_gap": 0.307, "electronic_polarisability_Å3_per_formula_unit": 16.4, "electronic_permittivity_tensor": [[11.4, 0, -6.5], [0, 8.75, 0], [-6.5, 0, 16.2]], "born_charges_e": [{"site": "Ru", "mean": 6.9, "tensor": [[6.26, 0, -2.09], [0, 6.44, 0], [-3.6, 0, 8.01]]}, {"site": "O1", "mean": -3.73, "tensor": [[-6.2, 0, 3.6], [0, -0.8, 0], [5.27, 0, -4.19]]}, {"site": "O2", "mean": -2.08, "tensor": [[-1.54, 0, 1.46], [0, -0.53, 0], [1.45, 0, -4.18]]}, {"site": "O3", "mean": -2.95, "tensor": [[-1.62, 0, -1.18], [0, -5.51, 0], [-0.48, 0, -1.73]]}]}, "structure": {"cell": {"a": 9.386, "b": 3.858, "c": 6.118, "beta": 128.14}, "sites": [["Ru", "4i", 0.087, 0, 0.8009], ["O", "2a", 0, 0, 0], ["O", "4i", 0.141, 0, 0.5435], ["O", "4i", 0.3558, 0, 0.1358]], "relaxed_in": "r²SCAN", "starting_structure": "a calculated one from the Open Quantum Materials Database"}, "ground_state": {"method": "r²SCAN", "program": "dft", "energy_above_hull_meV_per_atom": 91, "magnetic_order": "antiferromagnetic"}, "notes_on_the_results": {"notes": ["Those differ slightly, which adds to the error of any difference between the runs, and can by itself fail a check.", "For one entry of the Born tensor of the site O1, r²SCAN gives 2.73 e and HSE06 gives 5.27 e. So large a difference is rare in our runs, and either calculation's Born charges may be far off, as may any figure that rests on them.", "The field's first k-mesh was too coarse, so HSE06's response is from a finer one.", "Where the gap without exact exchange is narrow or closed, as it is here, HSE06's electronic permittivity can be far off.", "The remaining notes are on the crystal's structure and ground state.", "The crystal's relaxation began in space group P-1 with 7 atoms in the primitive cell, and ended within 0.03 Å of the higher symmetry of space group C2/m.", "The crystal lies 91 meV per atom above another structure of this formula, one from Alexandria in space group C2/c.", "Without a U, the gap in r²SCAN of a compound with moments on an open d shell can be several times too narrow.", "The ground state leaves out spin–orbit coupling, which is strong on Ru, and can change or remove the moments, and with them the order and any gap."]}, "run_times": {"this_property": ["HSE06 single point (7 atoms, 96 k-points, spin-polarised): 26 s on 16 vCPUs (AMD EPYC).", "HSE06 DFPT permittivity and Born charges with their ground state (7 atoms, 96 k-points, spin-polarised): 23 min on 16 vCPUs (AMD EPYC).", "PBEsol+U single point, 2 runs (7 atoms, spin-polarised): 7 s (96 k-points) and 19 s (400 k-points) on 4 vCPUs (AMD EPYC).", "PBEsol+U single point with band energies (7 atoms, 400 k-points, bands at 388 k-points, spin-polarised): 15 s on 16 vCPUs (AMD EPYC).", "PBEsol+U single point with band energies, 2 runs (7 atoms, 400 k-points, spin-polarised): 18 s (bands at 30 k-points) and 20 s (bands at 45 k-points) on 4 vCPUs (AMD EPYC).", "HSE06 DFPT permittivity and Born charges with their ground state (7 atoms, 360 k-points, further k-points of its own for the field's response, spin-polarised): 5.6 min on 32 vCPUs (AMD EPYC).", "Together these used 9.3 vCPU-hours."]}}